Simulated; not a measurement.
{"formula": "Sr3Se2S", "space_group": "Immm", "property": "Seebeck coefficient against doping and temperature", "of": {"carriers": "holes"}, "method": {"name": "Boltzmann equation at a constant relaxation time, on HSE06's bands with spin–orbit coupling, as our own script fitted them to its levels and r²SCAN's", "program": "The DFT code and BoltzTraP2 26.3.1", "known_error": "In our only tests with gaps over 1 eV in r²SCAN, on three oxides and TiCoSb, whose gaps reach 2.2 eV, it fell short of all 14 measured coefficients, typically by a third."}, "notes": ["BoltzTraP2 interpolated the bands from 323 k-points that symmetry leaves distinct, and misses further points near the edges by about 1 meV.", "Each mass is that of one parabolic band with as many holes and the same conductivity or Seebeck coefficient.", "The values without an axis are for grains of all orientations side by side.", "While one sign of carrier conducts, the coefficient depends on how the relaxation time changes with energy, and not on its length. The second set of values has scattering in proportion to the density of states, which in doped crystals missed measurements by more, nearly always falling short, and sometimes had the wrong sign.", "Doping only moves the Fermi level in the static crystal's bands, which is crude at 10²¹ per cm³. Phonon drag and polarons are left out, and whether the crystal can be so doped or so heated isn't calculated.", "The remaining notes are on the crystal's structure and ground state.", "The gap in r²SCAN+rVV10 is typically 20 to 30% too narrow, by our tests."], "caution": "Some of these results are doubtful; see the notes after them.", "structure": {"cell": {"a": 4.357, "b": 6.173, "c": 13.086}, "sites": [["Sr", "2a", 0, 0, 0], ["Sr", "4i", 0, 0, 0.3389], ["Se", "4j", 0.5, 0, 0.1677], ["S", "2d", 0.5, 0, 0.5]], "relaxed_in": "r²SCAN+rVV10", "starting_structure": "a calculated one from the Alexandria database"}, "values": {"net_doping_per_cm3": [1e+18, 1e+19, 1e+20, 1e+21], "seebeck_coefficient_microvolt_per_K": {"300 K": [486, 295, 135, 41], "600 K": [600, 404, 218, 84], "900 K": [667, 470, 278, 124]}, "seebeck_coefficient_with_scattering_by_density_of_states_microvolt_per_K": {"300 K": [388, 203, 79, 7], "600 K": [513, 318, 144, 23], "900 K": [580, 382, 195, 46]}, "seebeck_coefficient_by_axis_microvolt_per_K": {"a": {"300 K": [467, 277, 129, 41], "600 K": [591, 395, 213, 85], "900 K": [664, 466, 276, 127]}, "b": {"300 K": [502, 310, 142, 43], "600 K": [610, 413, 224, 90], "900 K": [677, 479, 286, 133]}, "c": {"300 K": [497, 304, 137, 40], "600 K": [602, 405, 217, 77], "900 K": [662, 464, 271, 109]}}, "conductivity_over_relaxation_time_1e18_per_ohm_m_s": {"300 K": [0.037, 0.37, 3.4, 26], "600 K": [0.033, 0.33, 3.1, 25], "900 K": [0.029, 0.29, 2.8, 23]}, "conductivity_over_relaxation_time_by_axis_1e18_per_ohm_m_s": {"a": {"300 K": [0.047, 0.45, 3.8, 27], "600 K": [0.037, 0.37, 3.4, 26], "900 K": [0.032, 0.32, 3.1, 25]}, "b": {"300 K": [0.031, 0.31, 3.2, 26], "600 K": [0.03, 0.3, 3.0, 25], "900 K": [0.028, 0.28, 2.7, 24]}, "c": {"300 K": [0.034, 0.34, 3.3, 24], "600 K": [0.031, 0.31, 3.0, 23], "900 K": [0.027, 0.27, 2.7, 21]}}, "fermi_level_below_the_valence_band_top_eV": {"300 K": [-0.07, -0.01, 0.08, 0.28], "600 K": [-0.22, -0.1, 0.04, 0.26], "900 K": [-0.39, -0.21, -0.02, 0.24]}, "conductivity_mass_in_electron_masses": {"300 K": [0.76, 0.77, 0.82, 1.1], "600 K": [0.86, 0.86, 0.9, 1.1], "900 K": [0.97, 0.97, 1.0, 1.2]}, "seebeck_mass_in_electron_masses": {"300 K": [0.94, 0.98, 1.1, 1.4], "600 K": [1.1, 1.2, 1.2, 1.5], "900 K": [1.3, 1.3, 1.3, 1.6]}, "highest_power_factor_over_relaxation_time_1e10_W_per_m_K2_s": {"300 K": 6.3, "600 K": 18, "900 K": 35}, "doping_at_that_power_factor_per_cm3": {"300 K": 1e+20, "600 K": 4e+20, "900 K": 1e+21}, "seebeck_coefficient_at_that_power_factor_microvolt_per_K": {"300 K": 118, "600 K": 126, "900 K": 124}, "gap_of_these_bands_eV": 3.02}, "ground_state": {"method": "r²SCAN+rVV10", "program": "dft", "energy_above_hull_meV_per_atom": 7, "magnetic_order": "none"}, "notes_on_the_results": {"notes": ["The bands are r²SCAN's, corrected by a fit to HSE06's own levels at 53 k-points. Near the edges the fit misses a point that is left out of it by about 2 meV, on average.", "The bands have a gap of 3.02 eV, against a gap of 2.58 eV in r²SCAN with spin–orbit coupling.", "Within 0.3 eV of their top, the valence bands have maxima at Γ (one valley) and at Γ (one valley, 0.04 eV lower).", "The highest power factor is sought among the dopings of 10¹⁷ to 10²¹ per cm³ that give the coefficient the carriers' own sign, and leave the Fermi level within 0.5 eV of the gap. At 900 K it is still rising at one of those limits."]}, "run_times": {"this_property": ["r²SCAN single point, 2 runs (6 atoms): 6 s (48 k-points) and 11 s (240 k-points) on 4 vCPUs (AMD EPYC).", "r²SCAN single point with band energies, 3 runs (6 atoms, 48 k-points): from 7 s (bands at 11 k-points) to 13 s (bands at 78 k-points) on 4 vCPUs (AMD EPYC), summing to 29 s.", "r²SCAN+SOC single point with band energies, 3 runs (6 atoms, 48 k-points): from 14 s (bands at 48 k-points) to 41 s (bands at 146 k-points) on 16 vCPUs, summing to 71 s.", "r²SCAN+SOC single point with band energies, 2 runs (6 atoms, 48 k-points): 10 s (bands at 12 k-points) and 12 s (bands at 14 k-points) on 4 vCPUs (AMD EPYC).", "Gaussian-process model of a hybrid's correction to the bands, 3 runs: 1 to 2 s each on 4 vCPUs (AMD EPYC), summing to 4 s.", "HSE06+SOC single point with band energies, 2 runs (6 atoms, 36 k-points, light settings): 1.7 min (bands at 23 k-points) and 2.2 min (bands at 18 k-points) on 16 vCPUs (Intel Xeon).", "BoltzTraP2, band interpolation and Boltzmann transport (6 atoms, 9 bands, 323 irreducible k-points): 5 s on 4 vCPUs (AMD EPYC).", "BoltzTraP2, band interpolation and search for valleys (6 atoms, 9 bands, 323 irreducible k-points): 4 s on 4 vCPUs (AMD EPYC).", "Together these used 88 vCPU-minutes."]}}